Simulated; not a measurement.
{"series": "Loss of NMe2 from Ti(NMe2)ₙ as a radical, in the gas", "what_changes": "the number of ligands, n", "about": "These values are gathered from the members' own records, and the series may have further members that aren't given here. A pair of members is compared in the methods that have both. The methods disagree on it if two put it in opposite orders, each by more than any stated margin, and it's otherwise too close to tell if one is within that margin. Signs are counted likewise. A percentage is null where the mean size is within the margin. Agreement between methods doesn't show that they're right.", "quantities": [{"quantity": "the reaction's enthalpy at 298 K, in kJ/mol", "methods_and_checks": ["Single points, in Gaussian bases, on PBE0-D3(BJ) structures, with shared vibrational and spin–orbit terms. CCSD(T) is in a triple-zeta basis, with MP2's correction to quadruple zeta. A member may never have been made. The check that follows covers only the members that are marked as within it. On 30 measured transition metals' bond enthalpies (nearly all to F, Cl or methyl, and none of them to Zr or Hf), ωB97M-V is off by a mean of 18 kJ/mol (4.8%), and passes the marks that were set beforehand."], "members": [{"member": "Ti(NMe2)4", "note": "ωB97M-V's reaction energy is 34 kJ/mol below CCSD(T)'s 361 (both electronic), so the main value is unsure.", "ωB97M-V": 316.8, "PBE0-D3(BJ)": 316.2, "r²SCAN-D4": 323.8, "ωB97M(2)": 342.7, "CCSD(T)": 350.7}, {"member": "Ti(NMe2)3", "ωB97M-V": 346.0, "PBE0-D3(BJ)": 333.1, "r²SCAN-D4": 330.2, "ωB97M(2)": 357.2, "CCSD(T)": 368.3}, {"member": "Ti(NMe2)2", "note": "ωB97M-V's reaction energy is 30 kJ/mol below CCSD(T)'s 376 (both electronic), so the main value is unsure. The DFT code warned of Ti(NMe2) in CCSD(T) (other roots), so that method's value is less sure.", "ωB97M-V": 336.0, "PBE0-D3(BJ)": 333.1, "r²SCAN-D4": 337.0, "ωB97M(2)": 351.0, "CCSD(T)": 366.3}, {"member": "Ti(NMe2)", "note": "The methods disagree on the spin of Ti: the quintet is lower in r²SCAN-D4. Every value is for the triplet. The DFT code warned of Ti(NMe2) in CCSD(T) (other roots), so that method's value is less sure.", "ωB97M-V": 263.2, "PBE0-D3(BJ)": 303.5, "r²SCAN-D4": 329.0, "ωB97M(2)": 273.6, "CCSD(T)": 269.8}], "agreement": {"margin": 4.0, "all methods": {"on_each_member's_sign": {"agree": 4, "disagree": 0}, "on_each_pair's_order": {"agree": 3, "disagree": 2, "too_close_to_tell": 1}}, "PBE0-D3(BJ) against ωB97M-V": {"on_each_member's_sign": {"agree": 4, "disagree": 0}, "on_each_pair's_order": {"agree": 5, "disagree": 0, "too_close_to_tell": 1}, "mean_difference": 5.98, "mean_absolute_difference_as_percent_of_the_mean_size": 4.5, "mean_absolute_difference_in_changes_between_members_as_percent_of_their_mean_size": 60.5}, "r²SCAN-D4 against ωB97M-V": {"on_each_member's_sign": {"agree": 4, "disagree": 0}, "on_each_pair's_order": {"agree": 3, "disagree": 2, "too_close_to_tell": 1}, "mean_difference": 14.5, "mean_absolute_difference_as_percent_of_the_mean_size": 7.1, "mean_absolute_difference_in_changes_between_members_as_percent_of_their_mean_size": 93.7}, "ωB97M(2) against ωB97M-V": {"on_each_member's_sign": {"agree": 4, "disagree": 0}, "on_each_pair's_order": {"agree": 6, "disagree": 0}, "mean_difference": 15.6, "mean_absolute_difference_as_percent_of_the_mean_size": 5.0, "mean_absolute_difference_in_changes_between_members_as_percent_of_their_mean_size": 18.8}, "CCSD(T) against ωB97M-V": {"on_each_member's_sign": {"agree": 4, "disagree": 0}, "on_each_pair's_order": {"agree": 5, "disagree": 0, "too_close_to_tell": 1}, "mean_difference": 23.3, "mean_absolute_difference_as_percent_of_the_mean_size": 7.4, "mean_absolute_difference_in_changes_between_members_as_percent_of_their_mean_size": 33.6}}}, {"quantity": "the length of the bond that breaks, in Å", "methods_and_checks": ["Relaxed in PBE0-D3(BJ), in the DFT code. On 33 measured gas-phase bond lengths, PBE0-D3(BJ) is off by a mean of 0.009 Å (0.5%), and passes the marks that were set beforehand."], "members": [{"member": "Ti(NMe2)4", "PBE0-D3(BJ)": 1.903}, {"member": "Ti(NMe2)3", "PBE0-D3(BJ)": 1.913}, {"member": "Ti(NMe2)2", "PBE0-D3(BJ)": 1.898}, {"member": "Ti(NMe2)", "PBE0-D3(BJ)": 1.914}]}]}